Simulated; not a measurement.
{"property": "capture of carriers at a defect's level", "host": "β-Si₃N₄", "formula": "Si3N4", "space_group": "P6_3/m", "defect": "Hf on a site of Si next to a vacancy of N", "symbol": "Hf_Si–v_N", "level": "(+3/+2)", "lies_on": "site 1 of N's 2 kinds (3 Si at a mean 1.73 Å in the crystal)", "series": ["Capture at the levels of Hf_Si–v_N in β-Si₃N₄", "Capture at the (+3/+2) level of Hf_Si in β-Si₃N₄, alone and with a neighbouring defect", "Capture at the (+3/+2) level of v_N in β-Si₃N₄, alone and with a neighbouring defect"], "method": "Every value is calculated by DFT, and not measured, in our plane-wave PAW DFT code. Each is under its method's name: the screened hybrid HSE06; DD-r²SCAN, which is r²SCAN with a share of 1/ε∞ = 0.248 of unscreened exact exchange; the middle-range hybrid HISS; or plain r²SCAN, whose gap is too narrow. The cell has 168 sites, on r²SCAN's lattice, with one mean-value k-point and smooth cutoffs centred on 480 eV (HSE06 and HISS) and 510 eV (DD-r²SCAN and r²SCAN). Each charge's start came from a search of many sites, shapes and spins in r²SCAN and HSE06, on an earlier build. HSE06 relaxed those starts. To find two states that a downhill path joins, one charge's structure is then given the other charge and relaxed. Each method relaxed both states at those spins, and followed each along the line through the minima, with closed shells kept unpolarised. Lower electronic states were searched for at both minima's structures, and not at the other points. The points take a looser SCF tolerance than the default, which moved a test's energy by under 0.2 meV. Where the carrier leaves its orbital on the defect, the difference of the two curves is extended as a straight line. Levels have Kumagai and Oba's correction (Phys. Rev. B 89, 195205), and count from that method's own band edges. The ions beyond the cell are added, as a second vibration that a point charge displaces, to the relaxation energies, Huang–Rhys factors, light, barriers and cross-sections. Cross-sections follow Alkauskas, Yan and Van de Walle (Phys. Rev. B 90, 075202), on each method's anharmonic curves. All take HSE06's electron–phonon coupling with the bands within 26 meV of the edge, uncorrected for the cell's charge, and a point charge's Sommerfeld factor at HSE06's harmonic mean mass. That analysis is by our own code. There is no spin–orbit coupling, dispersion term, vibrational entropy or narrowing of the gap by vibrations.", "lab_check": {"result": "This kind missed most of the marks that were set before it was compared with measurements. Only its levels passed. The figures are HSE06's, mostly for Si, Ge and GaN, and no gate oxide or silicon nitride was checked.", "levels": "Passed in HSE06 and DD-r²SCAN, and missed in the other two. 55 of 57 were found, and missed by 0.13 eV on average (10% of the gap), and by up to 0.67. DD-r²SCAN's missed by 0.13, HISS's by 0.18 and r²SCAN's by 0.28. Differences within a host missed by 0.14 eV, which is 90% of their mean size, though those over 0.2 eV had the right sign in 93% of pairs. The only three in oxides (Ga₂O₃ and ZnO) were all about 0.4 eV too shallow (34 to 71% of their depth). HSE06's gaps of GaN and AlN are 8% too narrow, and the other hybrids' 5 to 16% too wide. Oxides' gaps may be further off.", "relaxation_energies": "Missed. 20 were too large by 0.17 eV on average (53% of the measured mean), as an offset and not a factor, and the other hybrids' were larger still. In GaN about 0.07 eV of that comes from how the measured ones are defined. Changes within a host were good to 28%, and those over 0.1 eV had the right sign in 96% of pairs. Ten phonon energies were 37% too low, largely as they leave out the ions beyond the cell.", "light": "Missed. All 16 energies were too low, by 0.45 eV on average (17%; DD-r²SCAN's missed by 12% and HISS's by 11%) and by up to 1.3 in ZnO, though changes over 0.2 eV within a host all had the right sign. Ten widths in GaN were within 11% on average, but their order was unreliable.", "cross_sections": "Missed badly. 30 of 44 got a value. The 16 that release under three times their relaxation energy were off by a median factor of 10, and by up to 10⁵. The other 14 were off by a median factor of about 6,000, and by up to 10¹⁰ or more, nearly all too low, as were all 7 at attractive centres.", "barriers": "Missed. The cross-sections' own had a value for only 11, which missed by 0.02 eV on average, or as much as their size. Of the 16 classical barriers on the curves, 8 were under 0.1 eV, and the rest were 0.12 to 2.3 eV. So a high barrier or a small cross-section here doesn't show that the real capture is slow."}, "known_error": "A random sample, of 69 levels of 25 defects, was repeated in HSE06 in a cell about twice as large, at one k-point. In gaps over 2 eV the levels moved by 0.3% of the gap on average, the relaxation energies by 1.5% of their mean and the barriers by 5% of theirs. In narrower gaps those were 1.3%, 7% and 27%, the last mostly in a few cases. Cross-sections typically moved under twofold, but at worst by over 10⁵ (in Ge). By the later, fuller set of those repeats, about one in nine distances between the minima, and one in seven Huang–Rhys factors, moved by 10% or more. Searching 26 crossings in all coordinates changed their barriers by about 20% of their mean, and lowered 5 by over 0.1 eV. In a small cell, VASP's HSE06 repeated 172 sums of the two relaxation energies to 0.3% of their mean in the wider gaps, and to 0.5% in the narrower. In one more it ended in another electronic state, and was 55% higher. A barrier that rests on an extended curve is rough. Searching 61 defects again, with three times the random moves, found a lower state at 7 of their 183 stable charges (4%).", "definitions": "Q is the mass-weighted distance along the straight line from the higher charge's minimum (x = 0) to the lower's (x = 1). A charge's relaxation energy is its energy at the other's structure above its own minimum. Its phonon energy is from the cell's curvature along Q about that minimum, and its Huang–Rhys factor counts the phonons in its relaxation. A barrier on the curves is the least classical energy at which the two states meet, with the carrier at its band's edge. Tunnelling or a crossing off the line can make a real activation energy far lower, and a repulsive centre's field adds to it. Marcus's is (released − λ)²/4λ, for the mean relaxation energy λ, where the two are within twofold. A capture is inverted if it releases more than the final charge's relaxation energy. Light's energies are vertical ones, between the level and that band's edge. They're given where they lie in the gap and both charges keep the carrier on the defect, and don't show that it glows. A width is at half height, for a Gaussian. It takes one vibration along the line for all those in the cell, and so is narrower than they would give wherever soft and stiff ones both take part. A cross-section is for direct capture by many phonons alone, into one final structure, and is the coefficient over √(3kT/m), with the density-of-states mass. It leaves out capture through excited or hydrogen-like states, other vibrations, Auger capture and light, so a real one can be far larger. The carrier is taken to be in its band, though many oxides trap holes by themselves. A host's atom between the sites, with an empty site beside it, has sometimes just swung aside by about 1 Å, with its bonds whole. A small v is a vacancy.", "notes_with_values_in_HSE06_unless_they_name_another_method": ["Some of these results are doubtful; see the notes after them."], "band_gap_eV": {"HSE06": 5.77, "DD-r²SCAN": 6.95, "HISS": 6.62, "r²SCAN": 4.99}, "level_above_valence_band_eV": {"HSE06": 0.48, "DD-r²SCAN": 0.82, "HISS": 0.78, "r²SCAN": -0.23}, "distance_between_the_minima_u½Å": {"HSE06": 4.55, "DD-r²SCAN": 3.79, "HISS": 3.61, "r²SCAN": 4.27}, "longest_move_of_an_atom_Å": {"HSE06": 0.72, "DD-r²SCAN": 0.64, "HISS": 0.61, "r²SCAN": 0.69}, "part_of_each_relaxation_energy_from_ions_beyond_the_cell_eV": 0.21, "states": [{"charge": 3, "net_spin_μB": 0, "structure_in_HSE06": "One Si lies between the sites, with 3 N at 1.67 to 1.68 Å. One Hf lies 0.45 Å from a 4-fold site of Si, with 6 N at 1.98 to 2.95 Å. A 4-fold site of Si is empty, 1.01 Å from the Si and 2.68 Å from the Hf. A 3-fold site of N is empty, 2.73 Å from the Si and 1.29 Å from the Hf. The two empty sites are 1.73 Å apart. Those two atoms are 3.62 Å apart.", "relaxation_is_a_rough_one_from_an_extended_curve_in": "r²SCAN", "relaxation_energy_eV": {"HSE06": 1.5, "DD-r²SCAN": 1.53, "HISS": 1.62, "r²SCAN": 1.3}, "phonon_energy_meV": {"HSE06": 26, "DD-r²SCAN": 28, "HISS": 30, "r²SCAN": 26}, "Huang_Rhys_factor": {"HSE06": 51.0, "DD-r²SCAN": 48.0, "HISS": 49.0, "r²SCAN": 44.0}}, {"charge": 2, "net_spin_μB": 1, "structure_in_HSE06": "One Hf lies 0.38 Å from a 4-fold site of Si, with 4 N at 1.98 to 2.77 Å. A 3-fold site of N is empty, 1.38 Å from the Hf.", "relaxation_energy_eV": {"HSE06": 1.94, "DD-r²SCAN": 1.77, "HISS": 1.72, "r²SCAN": 1.82}, "phonon_energy_meV": {"HSE06": 39, "DD-r²SCAN": 42, "HISS": 43, "r²SCAN": 38}, "Huang_Rhys_factor": {"HSE06": 46.0, "DD-r²SCAN": 39.0, "HISS": 37.0, "r²SCAN": 44.0}}], "electron_capture": {"reaction": "Hf_Si–v_N(+3) + e⁻ → Hf_Si–v_N(+2)", "centre": "attractive", "energy_released_eV": {"HSE06": 5.29, "DD-r²SCAN": 6.14, "HISS": 5.84, "r²SCAN": 5.22}, "barrier_rests_on_an_extended_curve_in": "HSE06, DD-r²SCAN, HISS and r²SCAN", "barrier_on_the_curves_eV": {"HSE06": "over 2.5", "DD-r²SCAN": "over 2.5", "HISS": "over 2.5", "r²SCAN": "over 2.5"}, "Marcus's_barrier_eV": {"HSE06": 1.85, "DD-r²SCAN": "over 2.5", "HISS": "over 2.5", "r²SCAN": 2.15}, "emitted_light_eV": {"HSE06": 3.34, "DD-r²SCAN": 4.37, "HISS": 4.12, "r²SCAN": 3.4}, "its_width_at_0_K_eV": {"HSE06": 0.48, "DD-r²SCAN": 0.5, "HISS": 0.51, "r²SCAN": 0.49}, "doubts_on_the_cross_section": "An attractive centre often captures much faster through its hydrogen-like states.", "direct_multiphonon_cross_section_at_300_K_cm²": {"HSE06": "under 1e-24", "DD-r²SCAN": "under 1e-24", "HISS": "under 1e-24", "r²SCAN": "under 1e-24"}, "in_HSE06": {"coupling_eV_per_u½Å": 0.004, "coupling_taken_at": "Hf_Si–v_N(+2)", "Sommerfeld_factor_at_300_K": 43.0}}, "hole_capture": {"reaction": "Hf_Si–v_N(+2) + h⁺ → Hf_Si–v_N(+3)", "centre": "repulsive", "energy_released_eV": {"HSE06": 0.48, "DD-r²SCAN": 0.82, "HISS": 0.78, "r²SCAN": -0.23}, "Marcus's_barrier_eV": {"HSE06": 0.22, "DD-r²SCAN": 0.11, "HISS": 0.12, "r²SCAN": 0.51}, "absorbed_light_that_frees_the_carrier_eV": {"HSE06": 2.42, "DD-r²SCAN": 2.58, "HISS": 2.5, "r²SCAN": 1.59}, "doubts_on_the_cross_section": "A point charge overstates the repulsion of so heavy or weakly screened a carrier.", "direct_multiphonon_cross_section_at_300_K_cm²": {"HSE06": "under 1e-24", "DD-r²SCAN": "under 1e-24", "HISS": "under 1e-24", "r²SCAN": "under 1e-24"}, "in_HSE06": {"coupling_eV_per_u½Å": 0.0026, "coupling_taken_at": "Hf_Si–v_N(+3)", "Sommerfeld_factor_at_300_K": 2.1e-07}}, "agreement_between_methods": {"the_level_lies": {"in the gap's lower half": "HSE06, DD-r²SCAN and HISS", "outside the gap": "r²SCAN"}, "the_lower_barrier_on_the_curves_is": {"the hole's": "HSE06, DD-r²SCAN, HISS and r²SCAN"}, "the_electron's_capture_is": {"inverted": "HSE06, DD-r²SCAN, HISS and r²SCAN"}, "the_hole's_capture_is": {"not inverted": "HSE06, DD-r²SCAN, HISS and r²SCAN"}, "range_of_λ_among_the_hybrids_as_percent_of_its_mean": 4}, "atoms_in_HSE06": {"orbital_that_takes_the_carrier": "By Löwdin's projections at x = 0.5 and one k-point, which can make like atoms differ, it has 42% on Hf1 (mostly d), 20% on Si2 (mostly p) and 6% on N9 (mostly p), and 3% on the half of the atoms that is furthest from the defect.", "bonds_and_near_distances_that_change_most_Å_from_+3_to_+2": ["Si1–Si2 4.701 → 3.824", "Hf1–Si2 3.487 → 2.871", "Si1–Hf1 3.615 → 3.471", "N9–Hf1 2.874 → 2.767", "N8–Hf1 2.946 → 3.034", "N7–Hf1 2.948 → 3.032", "N12–Si5 1.792 → 1.735", "N12–Si4 1.782 → 1.732", "Si3–N12 1.782 → 1.732"], "shortest_distances_between_a_vacancy's_neighbours_Å": ["Hf–Si 3.49 → 2.87 (3.00 in the perfect crystal)", "Si–Hf 3.62 → 3.47 (3.00 in the perfect crystal)", "Si–Si 4.70 → 3.82 (3.00 in the perfect crystal)"], "columns": "atom | place at x = 0, in Å from the defect's middle | move to x = 1, in Å | moments at x = 0 and 1, in μB | Bader charges likewise", "nearest_atoms": ["Si1 | 1.56 0.94 0.00 | -0.27 -0.04 0.00 | 0.00 0.03 | 3.06 3.06", "Hf1 | -1.22 -1.38 0.00 | -0.05 -0.07 0.00 | 0.00 0.26 | 2.45 2.32", "N1 | 1.55 0.15 1.48 | 0.00 0.02 -0.01 | 0.00 0.01 | -2.39 -2.39", "N2 | 1.55 0.15 -1.48 | -0.01 0.02 0.01 | 0.00 0.01 | -2.39 -2.39", "N3 | 0.60 2.32 0.00 | -0.10 0.04 0.00 | 0.00 0.02 | -2.36 -2.38", "N4 | -2.07 -2.32 -1.52 | -0.01 -0.03 -0.05 | 0.00 0.01 | -2.13 -2.15", "N5 | -2.07 -2.32 1.52 | -0.01 -0.02 0.05 | 0.00 0.01 | -2.13 -2.15", "N6 | 0.48 -2.46 0.00 | 0.02 0.00 0.00 | 0.00 0.01 | -2.16 -2.19", "N7 | -0.97 -0.13 -2.66 | 0.00 0.01 -0.05 | 0.00 0.02 | -2.37 -2.37", "N8 | -0.97 -0.13 2.66 | 0.00 0.01 0.05 | 0.00 0.02 | -2.37 -2.37", "Si2 | -3.10 1.55 0.00 | 0.57 -0.43 0.00 | 0.00 0.32 | 3.05 2.52", "N9 | -3.75 -0.03 0.00 | 0.05 -0.12 0.00 | 0.00 0.09 | -2.36 -2.36", "N10 | -2.45 1.94 -1.49 | 0.02 0.00 0.02 | 0.00 0.05 | -2.39 -2.38", "N11 | -2.45 1.94 1.49 | 0.03 0.00 -0.02 | 0.00 0.05 | -2.39 -2.38", "Si3 | -2.53 3.69 1.52 | -0.04 -0.01 -0.06 | 0.00 0.01 | 3.19 3.19", "Si4 | -2.53 3.69 -1.52 | -0.04 -0.01 0.05 | 0.00 0.01 | 3.19 3.19", "N12 | -3.45 3.85 0.00 | 0.05 0.24 0.00 | 0.00 0.00 | -2.35 -2.39", "Si5 | -5.01 4.72 0.00 | 0.02 0.05 0.00 | 0.00 0.00 | 3.18 3.19"]}, "curves_in_HSE06": {"columns": "x | Q in u½Å | the cell's energy in eV above its own minimum, of Hf_Si–v_N(+3) | of Hf_Si–v_N(+2). Brackets mark a point that the curve leaves out, as one charge's electrons are changing their state there or before it, and a dash one that wasn't obtained.", "points": ["-0.89 | -4.07 | 2.650 | –", "-0.71 | -3.22 | 1.447 | –", "-0.51 | -2.33 | 0.650 | –", "-0.32 | -1.46 | 0.216 | (2.121)", "0.00 | 0.00 | 0.000 | 1.738", "0.17 | 0.76 | 0.041 | 1.415", "0.33 | 1.52 | 0.148 | 1.066", "0.50 | 2.28 | 0.315 | 0.698", "0.67 | 3.04 | 0.551 | 0.353", "0.83 | 3.79 | 0.871 | 0.098", "1.00 | 4.55 | 1.289 | 0.000", "1.20 | 5.48 | (1.911) | 0.173", "1.38 | 6.27 | (2.472) | 0.612", "1.56 | 7.11 | – | 1.394", "1.77 | 8.05 | – | 2.404"]}, "host_crystal": {"primitive_cell_Å": ["0.0000 0.0000 -2.9061", "3.8027 -6.5865 0.0000", "-7.6055 0.0000 0.0000"], "supercell_matrix": [[0, 2, 1], [0, 1, -1], [-4, -1, 0]], "nearest_image_Å": 13.2, "means_over_directions_in_r²SCAN": {"optical_permittivity": 4.02, "static_permittivity": 7.75, "mean_longitudinal_optical_phonon_meV": 130}, "masses_of_one_band_and_valley_in_HSE06": {"electron": {"density_of_states": 0.71, "harmonic_mean": 0.47}, "hole": {"density_of_states": 1.0, "harmonic_mean": 0.96}}}, "notes_on_the_results": {"notes_with_values_in_HSE06_unless_they_name_another_method": ["This Hf_Si–v_N(+2) lies 0.02 eV above the lowest that was found at that charge. The level between the two charges' lowest states is at 0.46 eV from the valence band's edge.", "Hf_Si–v_N(+2) is never the lowest charge (a negative U), by at least 0.16 eV: +3 and +1 are equal at 0.29 eV from the valence band's edge.", "In HSE06, DD-r²SCAN, HISS and r²SCAN an atom moves by over 0.6 Å, so one straight vibration describes the change only roughly.", "In r²SCAN the level lies outside the gap, so one of the two charges would give up its carrier to a band."]}, "run_times": ["HSE06 relaxation and search for lower electronic states in our DFT code, 3 runs (167 atoms): 20 to 26 s each on one H100.", "HSE06 in our DFT code: both charges' relaxations, the points of both curves, and the searches for lower electronic states (167 atoms): 173 s on one H100.", "HSE06 relaxation of the perfect supercell, and band edges in the primitive cell, in our DFT code (168 atoms): 27 s on one H200.", "HSE06 electron–phonon couplings with the band edges in our DFT code (167 atoms): 101 s on one H100.", "DD-r²SCAN in our DFT code: both charges' relaxations, the points of both curves, and the searches for lower electronic states (167 atoms): 184 s on one H100.", "DD-r²SCAN relaxation of the perfect supercell, and band edges in the primitive cell, in our DFT code (168 atoms): 17 s on one H200.", "HISS in our DFT code: both charges' relaxations, the points of both curves, and the searches for lower electronic states (167 atoms): 227 s on one H100.", "HISS relaxation of the perfect supercell, and band edges in the primitive cell, in our DFT code (168 atoms): 37 s on one H200.", "r²SCAN in our DFT code: both charges' relaxations, the points of both curves, and the searches for lower electronic states (167 atoms): 810 s on 32 vCPUs (AMD EPYC 9755).", "r²SCAN relaxation of the perfect supercell, and band edges in the primitive cell, in our DFT code (168 atoms): 12 s on 32 vCPUs (AMD EPYC)."]}